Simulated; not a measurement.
{"material": "amorphous Si₀.₈Sc₀.₂O₁.₉ on GaN", "family": "amorphous insulators on GaN and silicon carbide", "design": {"channel": "GaN", "host": "Si", "guest": "Sc", "share": 0.2, "nitrogen": 0}, "what": "one periodic stack of amorphous Si₀.₈Sc₀.₂O₁.₉ and GaN(0001), with two interfaces", "formula": "Ga120Sc8H18N120O85Si32", "method": "Quenched from the melt with the learned potential PET-MAD, and partly relaxed in r²SCAN with the channel's inner planes held. The barriers use this stack's line-up, HSE06 edges for the channel, and dielectric-dependent PBE0 edges for the vibrating glass. The channel is two mirrored halves, whose backs are capped with hydrogen and face each other across a gap.", "check_against_measurements": {"summary": "Barriers for holes were compared with 18 photoemission values from three groups, mostly of simple oxides on GaN. A change of insulator within one group's values was 0.63 eV off, against 1.03 eV for predicting no change, but among the metal oxides alone it was hardly better than predicting no change. Barriers for electrons failed the same check (1.6 eV off, no better than no change), and oxynitrides, the interface's own dipole and the other properties are unchecked.", "properties": {"barrier for holes": {"bar": "missed, with an error in a change of 0.63 eV, where 0.5 was allowed and predicting no change gives 1.03", "least_change_taken_as_resolved": "0.65 eV"}}, "failed": {"barrier for electrons": "an error in a change of 1.63 eV, against a bar of 0.50 and 1.60 for predicting no change"}}, "known_limit": "Against 12 measured cases on GaN and SiC, ten of this method's conduction edges were within about 0.8 eV, as often high as low. MgO's was about 3 eV too low, and that of an oxide of Al and Ti 1.5 eV too high. So a change in the barrier for electrons between insulators was no better than predicting none.", "caveats": ["By our own rule, a cell is partly crystallised if its cations' strongest Bragg peak is over half a perfect crystal's. Glassy ones have 0.15 to 0.4 of it, and some lie between.", "The hybrid's gaps of these glasses can miss those of real films by about 2 eV either way. Silica's is 9.9 eV against a measured 8.9 (Afanas'ev and Stesmans, 2000), and MgO's barriers on GaN are 2.3 eV for holes and 0.1 for electrons, against a measured 1.2 and 2.8 (Supardan and colleagues, 2019)."], "against_photoemission": "This very pair wasn't compared. In the check's SiO₂ on GaN, the barrier for holes is within 0.1 eV of the median of 2 series of measurements (whose values span 1.2 eV). This design may miss by another amount.", "quench_ps": 13.8, "partly_crystallised": false, "strongest_bragg_peak_of_the_cations": 0.192, "barriers_ev": {"electrons": 4.049, "holes": 1.85}, "r2scan_gap_at_one_k_point_ev": 1.782, "largest_force_left_ev_angstrom": 0.13, "structure_from_learned_potential": {"lattice_angstrom": [[9.567, 5.524, 0.0], [-9.567, 5.524, 0.0], [0.0, 0.0, 48.141]], "sites_fractional": [["Ga", 0.0064, 0.5042, 0.5759], ["Ga", 0.1749, 0.8354, 0.583], ["Ga", 0.0049, 0.0036, 0.5812], ["Ga", 0.1754, 0.3354, 0.5842], ["Ga", 0.3489, 0.6678, 0.5853], ["Ga", 0.3327, 0.1628, 0.5833], ["Ga", 0.5074, 0.4968, 0.5867], ["Ga", 0.6725, 0.8381, 0.5845], ["Ga", 0.5049, 0.0066, 0.5842], ["Ga", 0.6742, 0.3343, 0.5818], ["Ga", 0.8409, 0.6722, 0.5841], ["Ga", 0.8369, 0.1696, 0.5803], ["N", 0.1789, 0.6671, 0.5698], ["N", 0.3375, 0.0012, 0.5691], ["N", 0.1695, 0.1692, 0.5687], ["N", 0.3419, 0.498, 0.5704], ["N", 0.5065, 0.8398, 0.5707], ["N", 0.5025, 0.3314, 0.5708], ["N", 0.6688, 0.6662, 0.5718], ["N", 0.8384, 0.0011, 0.5681], ["N", 0.6711, 0.169, 0.5683], ["N", 0.8408, 0.5072, 0.5684], ["N", 0.0078, 0.8375, 0.5699], ["N", 0.0094, 0.338, 0.5695], ["Ga", 0.1707, 0.6686, 0.5286], ["Ga", 0.3344, 0.0007, 0.5291], ["Ga", 0.1671, 0.1672, 0.5287], ["Ga", 0.3348, 0.4996, 0.5298], ["Ga", 0.5012, 0.8347, 0.5299], ["Ga", 0.4994, 0.3334, 0.5297], ["Ga", 0.666, 0.6662, 0.5302], ["Ga", 0.8335, 0.9991, 0.5284], ["Ga", 0.6662, 0.1663, 0.5285], ["Ga", 0.8329, 0.5012, 0.528], ["Ga", 0.0011, 0.8339, 0.5292], ["Ga", 0.0018, 0.3325, 0.5282], ["N", 0.0, 0.5, 0.5156], ["N", 0.1667, 0.8333, 0.5156], ["N", 0.0, 0.0, 0.5156], ["N", 0.1667, 0.3333, 0.5156], ["N", 0.3333, 0.6667, 0.5156], ["N", 0.3333, 0.1667, 0.5156], ["N", 0.5, 0.5, 0.5156], ["N", 0.6667, 0.8333, 0.5156], ["N", 0.5, 0.0, 0.5156], ["N", 0.6667, 0.3333, 0.5156], ["N", 0.8333, 0.6667, 0.5156], ["N", 0.8333, 0.1667, 0.5156], ["Ga", 0.0, 0.5, 0.4749], ["Ga", 0.1667, 0.8333, 0.4749], ["Ga", 0.0, 0.0, 0.4749], ["Ga", 0.1667, 0.3333, 0.4749], ["Ga", 0.3333, 0.6667, 0.4749], ["Ga", 0.3333, 0.1667, 0.4749], ["Ga", 0.5, 0.5, 0.4749], ["Ga", 0.6667, 0.8333, 0.4749], ["Ga", 0.5, 0.0, 0.4749], ["Ga", 0.6667, 0.3333, 0.4749], ["Ga", 0.8333, 0.6667, 0.4749], ["Ga", 0.8333, 0.1667, 0.4749], ["N", 0.1667, 0.6667, 0.4616], ["N", 0.3333, 1.0, 0.4616], ["N", 0.1667, 0.1667, 0.4616], ["N", 0.3333, 0.5, 0.4616], ["N", 0.5, 0.8333, 0.4616], ["N", 0.5, 0.3333, 0.4616], ["N", 0.6667, 0.6667, 0.4616], ["N", 0.8333, 1.0, 0.4616], ["N", 0.6667, 0.1667, 0.4616], ["N", 0.8333, 0.5, 0.4616], ["N", 0.0, 0.8333, 0.4616], ["N", 1.0, 0.3333, 0.4616], ["Ga", 0.1667, 0.6667, 0.421], ["Ga", 0.3333, 1.0, 0.421], ["Ga", 0.1667, 0.1667, 0.421], ["Ga", 0.3333, 0.5, 0.421], ["Ga", 0.5, 0.8333, 0.421], ["Ga", 0.5, 0.3333, 0.421], ["Ga", 0.6667, 0.6667, 0.421], ["Ga", 0.8333, 1.0, 0.421], ["Ga", 0.6667, 0.1667, 0.421], ["Ga", 0.8333, 0.5, 0.421], ["Ga", 0.0, 0.8333, 0.421], ["Ga", 1.0, 0.3333, 0.421], ["N", 0.0, 0.5, 0.4077], ["N", 0.1667, 0.8333, 0.4077], ["N", 0.0, 0.0, 0.4077], ["N", 0.1667, 0.3333, 0.4077], ["N", 0.3333, 0.6667, 0.4077], ["N", 0.3333, 0.1667, 0.4077], ["N", 0.5, 0.5, 0.4077], ["N", 0.6667, 0.8333, 0.4077], ["N", 0.5, 0.0, 0.4077], ["N", 0.6667, 0.3333, 0.4077], ["N", 0.8333, 0.6667, 0.4077], ["N", 0.8333, 0.1667, 0.4077], ["Ga", 0.0, 0.5, 0.367], ["Ga", 0.1667, 0.8333, 0.367], ["Ga", 0.0, 0.0, 0.367], ["Ga", 0.1667, 0.3333, 0.367], ["Ga", 0.3333, 0.6667, 0.367], ["Ga", 0.3333, 0.1667, 0.367], ["Ga", 0.5, 0.5, 0.367], ["Ga", 0.6667, 0.8333, 0.367], ["Ga", 0.5, 0.0, 0.367], ["Ga", 0.6667, 0.3333, 0.367], ["Ga", 0.8333, 0.6667, 0.367], ["Ga", 0.8333, 0.1667, 0.367], ["N", 0.1667, 0.6667, 0.3537], ["N", 0.3333, 1.0, 0.3537], ["N", 0.1667, 0.1667, 0.3537], ["N", 0.3333, 0.5, 0.3537], ["N", 0.5, 0.8333, 0.3537], ["N", 0.5, 0.3333, 0.3537], ["N", 0.6667, 0.6667, 0.3537], ["N", 0.8333, 1.0, 0.3537], ["N", 0.6667, 0.1667, 0.3537], ["N", 0.8333, 0.5, 0.3537], ["N", 0.0, 0.8333, 0.3537], ["N", 1.0, 0.3333, 0.3537], ["H", 0.3333, 1.0, 0.3325], ["H", 0.1667, 0.1667, 0.3325], ["H", 0.3333, 0.5, 0.3325], ["H", 0.5, 0.8333, 0.3325], ["H", 0.6667, 0.6667, 0.3325], ["H", 0.6667, 0.1667, 0.3325], ["H", 0.8333, 0.5, 0.3325], ["H", 0.0, 0.8333, 0.3325], ["H", 1.0, 0.3333, 0.3325], ["Ga", 0.0043, 0.505, 0.0022], ["Ga", 0.1629, 0.8348, 0.999], ["Ga", 0.0018, 0.0018, 0.0001], ["Ga", 0.1657, 0.337, 0.9972], ["Ga", 0.3314, 0.6737, 0.9989], ["Ga", 0.338, 0.1888, 0.0001], ["Ga", 0.4914, 0.4916, 0.0013], ["Ga", 0.662, 0.8274, 0.0009], ["Ga", 0.5009, 0.0032, 0.0007], ["Ga", 0.6737, 0.3378, 0.0088], ["Ga", 0.8317, 0.6681, 0.9996], ["Ga", 0.8343, 0.1682, 0.0004], ["N", 0.1695, 0.6736, 0.0146], ["N", 0.333, 0.0103, 0.0103], ["N", 0.1666, 0.1732, 0.0131], ["N", 0.329, 0.5048, 0.0124], ["N", 0.4992, 0.8363, 0.0135], ["N", 0.5074, 0.3352, 0.0162], ["N", 0.6614, 0.6586, 0.0136], ["N", 0.8306, 0.9994, 0.0123], ["N", 0.6704, 0.1686, 0.0144], ["N", 0.8367, 0.5048, 0.0153], ["N", 0.9973, 0.8357, 0.0138], ["N", 0.9992, 0.3333, 0.0131], ["Ga", 0.1681, 0.6683, 0.0541], ["Ga", 0.3324, 0.001, 0.0528], ["Ga", 0.1663, 0.1678, 0.0537], ["Ga", 0.3316, 0.5008, 0.0533], ["Ga", 0.4993, 0.8325, 0.0538], ["Ga", 0.4993, 0.3334, 0.056], ["Ga", 0.6665, 0.6651, 0.054], ["Ga", 0.8332, 0.9996, 0.0536], ["Ga", 0.6674, 0.1651, 0.0552], ["Ga", 0.8358, 0.5029, 0.0554], ["Ga", 1.0, 0.8336, 0.0538], ["Ga", 0.0006, 0.3333, 0.0537], ["N", 0.0, 0.5, 0.0672], ["N", 0.1667, 0.8333, 0.0672], ["N", 0.0, 0.0, 0.0672], ["N", 0.1667, 0.3333, 0.0672], ["N", 0.3333, 0.6667, 0.0672], ["N", 0.3333, 0.1667, 0.0672], ["N", 0.5, 0.5, 0.0672], ["N", 0.6667, 0.8333, 0.0672], ["N", 0.5, 0.0, 0.0672], ["N", 0.6667, 0.3333, 0.0672], ["N", 0.8333, 0.6667, 0.0672], ["N", 0.8333, 0.1667, 0.0672], ["Ga", 0.0, 0.5, 0.1079], ["Ga", 0.1667, 0.8333, 0.1079], ["Ga", 0.0, 0.0, 0.1079], ["Ga", 0.1667, 0.3333, 0.1079], ["Ga", 0.3333, 0.6667, 0.1079], ["Ga", 0.3333, 0.1667, 0.1079], ["Ga", 0.5, 0.5, 0.1079], ["Ga", 0.6667, 0.8333, 0.1079], ["Ga", 0.5, 0.0, 0.1079], ["Ga", 0.6667, 0.3333, 0.1079], ["Ga", 0.8333, 0.6667, 0.1079], ["Ga", 0.8333, 0.1667, 0.1079], ["N", 0.1667, 0.6667, 0.1212], ["N", 0.3333, 1.0, 0.1212], ["N", 0.1667, 0.1667, 0.1212], ["N", 0.3333, 0.5, 0.1212], ["N", 0.5, 0.8333, 0.1212], ["N", 0.5, 0.3333, 0.1212], ["N", 0.6667, 0.6667, 0.1212], ["N", 0.8333, 1.0, 0.1212], ["N", 0.6667, 0.1667, 0.1212], ["N", 0.8333, 0.5, 0.1212], ["N", 0.0, 0.8333, 0.1212], ["N", 1.0, 0.3333, 0.1212], ["Ga", 0.1667, 0.6667, 0.1618], ["Ga", 0.3333, 1.0, 0.1618], ["Ga", 0.1667, 0.1667, 0.1618], ["Ga", 0.3333, 0.5, 0.1618], ["Ga", 0.5, 0.8333, 0.1618], ["Ga", 0.5, 0.3333, 0.1618], ["Ga", 0.6667, 0.6667, 0.1618], ["Ga", 0.8333, 1.0, 0.1618], ["Ga", 0.6667, 0.1667, 0.1618], ["Ga", 0.8333, 0.5, 0.1618], ["Ga", 0.0, 0.8333, 0.1618], ["Ga", 1.0, 0.3333, 0.1618], ["N", 0.0, 0.5, 0.1751], ["N", 0.1667, 0.8333, 0.1751], ["N", 0.0, 0.0, 0.1751], ["N", 0.1667, 0.3333, 0.1751], ["N", 0.3333, 0.6667, 0.1751], ["N", 0.3333, 0.1667, 0.1751], ["N", 0.5, 0.5, 0.1751], ["N", 0.6667, 0.8333, 0.1751], ["N", 0.5, 0.0, 0.1751], ["N", 0.6667, 0.3333, 0.1751], ["N", 0.8333, 0.6667, 0.1751], ["N", 0.8333, 0.1667, 0.1751], ["Ga", 0.0, 0.5, 0.2158], ["Ga", 0.1667, 0.8333, 0.2158], ["Ga", 0.0, 0.0, 0.2158], ["Ga", 0.1667, 0.3333, 0.2158], ["Ga", 0.3333, 0.6667, 0.2158], ["Ga", 0.3333, 0.1667, 0.2158], ["Ga", 0.5, 0.5, 0.2158], ["Ga", 0.6667, 0.8333, 0.2158], ["Ga", 0.5, 0.0, 0.2158], ["Ga", 0.6667, 0.3333, 0.2158], ["Ga", 0.8333, 0.6667, 0.2158], ["Ga", 0.8333, 0.1667, 0.2158], ["N", 0.1667, 0.6667, 0.2291], ["N", 0.3333, 1.0, 0.2291], ["N", 0.1667, 0.1667, 0.2291], ["N", 0.3333, 0.5, 0.2291], ["N", 0.5, 0.8333, 0.2291], ["N", 0.5, 0.3333, 0.2291], ["N", 0.6667, 0.6667, 0.2291], ["N", 0.8333, 1.0, 0.2291], ["N", 0.6667, 0.1667, 0.2291], ["N", 0.8333, 0.5, 0.2291], ["N", 0.0, 0.8333, 0.2291], ["N", 1.0, 0.3333, 0.2291], ["H", 0.3333, 1.0, 0.2503], ["H", 0.1667, 0.1667, 0.2503], ["H", 0.3333, 0.5, 0.2503], ["H", 0.5, 0.8333, 0.2503], ["H", 0.6667, 0.6667, 0.2503], ["H", 0.6667, 0.1667, 0.2503], ["H", 0.8333, 0.5, 0.2503], ["H", 0.0, 0.8333, 0.2503], ["H", 1.0, 0.3333, 0.2503], ["O", 0.753, 0.5229, 0.6614], ["Si", 0.1843, 0.5597, 0.6847], ["O", 0.6453, 0.7721, 0.9653], ["O", 0.5885, 0.0363, 0.6714], ["O", 0.1172, 0.3325, 0.9591], ["O", 0.9236, 0.1241, 0.8294], ["Sc", 0.4352, 0.5536, 0.6489], ["O", 0.2375, 0.1865, 0.928], ["O", 0.0051, 0.5252, 0.8728], ["O", 0.02, 0.0287, 0.9633], ["Sc", 0.8814, 0.0873, 0.8671], ["Si", 0.0329, 0.1947, 0.805], ["O", 0.3749, 0.8402, 0.9129], ["O", 0.7766, 0.736, 0.7237], ["O", 0.2781, 0.6149, 0.8226], ["Si", 0.7247, 0.0394, 0.6841], ["Si", 0.634, 0.3949, 0.6419], ["O", 0.5108, 0.0485, 0.6204], ["Sc", 0.3602, 0.3832, 0.9337], ["O", 0.6734, 0.7134, 0.7749], ["Si", 0.0446, 0.5239, 0.9047], ["O", 0.2775, 0.1283, 0.6198], ["O", 0.1661, 0.3418, 0.8169], ["O", 0.4175, 0.6525, 0.6189], ["O", 0.2097, 0.9395, 0.8739], ["O", 0.1922, 0.8026, 0.6186], ["O", 0.2978, 0.5091, 0.6795], ["O", 0.8481, 0.0562, 0.6634], ["O", 0.9703, 0.3727, 0.7355], ["O", 0.6863, 0.894, 0.7001], ["Si", 0.8693, 0.5454, 0.7917], ["O", 0.7584, 0.1732, 0.8722], ["O", 0.2032, 0.3236, 0.6225], ["O", 0.057, 0.2133, 0.7104], ["O", 0.7279, 0.8858, 0.6206], ["O", 0.1853, 0.939, 0.8073], ["O", 0.9831, 0.1459, 0.9196], ["Si", 0.2419, 0.0994, 0.7961], ["O", 0.7415, 0.7593, 0.9156], ["Si", 0.3402, 0.6989, 0.9284], ["Si", 0.5755, 0.4377, 0.8894], ["O", 0.0353, 0.7569, 0.6635], ["O", 0.7959, 0.5209, 0.8217], ["O", 0.5639, 0.6308, 0.6857], ["Sc", 0.3752, 0.9153, 0.8763], ["O", 0.8486, 0.6493, 0.9628], ["Si", 0.1535, 0.8148, 0.7862], ["O", 0.808, 0.5852, 0.7652], ["O", 0.5178, 0.7976, 0.798], ["O", 0.8035, 0.1766, 0.7036], ["Si", 0.8714, 0.6884, 0.6535], ["Si", 0.0642, 0.9303, 0.8817], ["O", 0.216, 0.6787, 0.6621], ["Si", 0.6507, 0.2096, 0.886], ["Si", 0.9798, 0.2668, 0.9392], ["Si", 0.9897, 0.3752, 0.768], ["O", 0.5515, 0.4463, 0.9219], ["O", 0.3691, 0.9689, 0.7282], ["Si", 0.2498, 0.4895, 0.8012], ["O", 0.4732, 0.6694, 0.9231], ["Sc", 0.4216, 0.5172, 0.7166], ["O", 0.3403, 0.1956, 0.8208], ["O", 0.5332, 0.4577, 0.6277], ["Si", 0.1933, 0.8063, 0.6516], ["Si", 0.7671, 0.7586, 0.8826], ["O", 0.402, 0.5284, 0.789], ["Si", 0.7062, 0.6312, 0.75], ["Si", 0.487, 0.0729, 0.6522], ["Si", 0.7156, 0.7639, 0.6948], ["Si", 0.3781, 0.7768, 0.813], ["Si", 0.8508, 0.0359, 0.6306], ["O", 0.3824, 0.3521, 0.9737], ["O", 0.0364, 0.934, 0.9147], ["O", 0.9234, 0.7769, 0.8733], ["O", 0.4238, 0.3501, 0.8759], ["O", 0.3222, 0.6885, 0.9616], ["O", 0.207, 0.5695, 0.9124], ["O", 0.9593, 0.3654, 0.9177], ["O", 0.5499, 0.032, 0.9646], ["O", 0.8235, 0.7863, 0.6703], ["O", 0.2162, 0.6302, 0.7153], ["Sc", 0.8553, 0.5549, 0.8592], ["O", 0.5359, 0.2419, 0.6574], ["O", 0.5585, 0.5057, 0.7405], ["O", 0.0313, 0.4169, 0.6842], ["O", 0.6876, 0.3778, 0.8828], ["O", 0.8555, 0.1707, 0.6173], ["O", 0.172, 0.162, 0.6673], ["O", 0.96, 0.2259, 0.7792], ["O", 0.6701, 0.9494, 0.9267], ["O", 0.6507, 0.181, 0.9196], ["O", 0.3248, 0.958, 0.6621], ["O", 0.9971, 0.6282, 0.9192], ["Si", 0.1849, 0.1879, 0.7009], ["O", 0.3106, 0.1142, 0.7656], ["Si", 0.1731, 0.1714, 0.634], ["O", 0.7189, 0.3708, 0.6178], ["Si", 0.6646, 0.0784, 0.9412], ["O", 0.8847, 0.4119, 0.7842], ["O", 0.0828, 0.0725, 0.8681], ["O", 0.2952, 0.799, 0.7856], ["O", 0.992, 0.5165, 0.9654], ["O", 0.1001, 0.106, 0.793], ["Si", 0.0744, 0.0728, 0.9323], ["Sc", 0.313, 0.1632, 0.8597], ["Sc", 0.328, 0.7813, 0.7395], ["O", 0.7559, 0.8814, 0.8685], ["O", 0.1732, 0.0503, 0.7168], ["O", 0.0087, 0.0485, 0.6222], ["O", 0.0263, 0.6753, 0.7979], ["O", 0.8273, 0.1786, 0.9582], ["O", 0.4881, 0.1252, 0.8756], ["O", 0.3287, 0.3191, 0.7102], ["Si", 0.6337, 0.7882, 0.9329], ["O", 0.4531, 0.6955, 0.7463], ["O", 0.1407, 0.8503, 0.754], ["Si", 0.2543, 0.0065, 0.7388], ["O", 0.1261, 0.7985, 0.9624], ["Si", 0.5158, 0.683, 0.7762], ["Si", 0.9666, 0.2919, 0.7071], ["Si", 0.9906, 0.6532, 0.9525], ["O", 0.8678, 0.7033, 0.6207], ["O", 0.1523, 0.4904, 0.7757], ["O", 0.6759, 0.5914, 0.8738], ["O", 0.4033, 0.8731, 0.8389]]}, "structure_after_r2scan": {"lattice_angstrom": [[9.567, 5.524, 0.0], [-9.567, 5.524, 0.0], [0.0, 0.0, 48.141]], "sites_fractional": [["Ga", 0.0049, 0.5036, 0.5769], ["Ga", 0.1715, 0.8337, 0.5827], ["Ga", 0.0016, 0.0021, 0.5813], ["Ga", 0.1742, 0.3342, 0.5842], ["Ga", 0.3459, 0.665, 0.585], ["Ga", 0.3292, 0.1597, 0.5833], ["Ga", 0.5048, 0.4935, 0.5866], ["Ga", 0.6706, 0.8359, 0.5836], ["Ga", 0.5017, 0.0037, 0.5837], ["Ga", 0.6706, 0.3317, 0.5818], ["Ga", 0.8376, 0.6699, 0.5841], ["Ga", 0.8346, 0.168, 0.5803], ["N", 0.1771, 0.6661, 0.5697], ["N", 0.334, 0.9987, 0.5689], ["N", 0.1667, 0.1676, 0.5687], ["N", 0.3401, 0.4957, 0.5703], ["N", 0.5039, 0.8369, 0.5706], ["N", 0.4992, 0.3282, 0.5705], ["N", 0.6659, 0.6636, 0.5714], ["N", 0.8367, 0.0004, 0.5678], ["N", 0.6684, 0.1667, 0.5684], ["N", 0.8385, 0.5047, 0.5688], ["N", 0.0037, 0.8356, 0.5699], ["N", 0.0078, 0.337, 0.5698], ["Ga", 0.1703, 0.6682, 0.5288], ["Ga", 0.3338, 0.0004, 0.529], ["Ga", 0.1668, 0.167, 0.5288], ["Ga", 0.3347, 0.4992, 0.5299], ["Ga", 0.5007, 0.8343, 0.5299], ["Ga", 0.4988, 0.3329, 0.5297], ["Ga", 0.6654, 0.6657, 0.5302], ["Ga", 0.8335, 0.9992, 0.5283], ["Ga", 0.6658, 0.166, 0.5286], ["Ga", 0.8328, 0.501, 0.5283], ["Ga", 0.0004, 0.8338, 0.5293], ["Ga", 0.0019, 0.3328, 0.5286], ["N", 0.0, 0.5, 0.5156], ["N", 0.1667, 0.8333, 0.5156], ["N", 0.0, 0.0, 0.5156], ["N", 0.1667, 0.3333, 0.5156], ["N", 0.3333, 0.6667, 0.5156], ["N", 0.3333, 0.1667, 0.5156], ["N", 0.5, 0.5, 0.5156], ["N", 0.6667, 0.8333, 0.5156], ["N", 0.5, 0.0, 0.5156], ["N", 0.6667, 0.3333, 0.5156], ["N", 0.8333, 0.6667, 0.5156], ["N", 0.8333, 0.1667, 0.5156], ["Ga", 0.0, 0.5, 0.4749], ["Ga", 0.1667, 0.8333, 0.4749], ["Ga", 0.0, 0.0, 0.4749], ["Ga", 0.1667, 0.3333, 0.4749], ["Ga", 0.3333, 0.6667, 0.4749], ["Ga", 0.3333, 0.1667, 0.4749], ["Ga", 0.5, 0.5, 0.4749], ["Ga", 0.6667, 0.8333, 0.4749], ["Ga", 0.5, 0.0, 0.4749], ["Ga", 0.6667, 0.3333, 0.4749], ["Ga", 0.8333, 0.6667, 0.4749], ["Ga", 0.8333, 0.1667, 0.4749], ["N", 0.1667, 0.6667, 0.4616], ["N", 0.3333, 1.0, 0.4616], ["N", 0.1667, 0.1667, 0.4616], ["N", 0.3333, 0.5, 0.4616], ["N", 0.5, 0.8333, 0.4616], ["N", 0.5, 0.3333, 0.4616], ["N", 0.6667, 0.6667, 0.4616], ["N", 0.8333, 1.0, 0.4616], ["N", 0.6667, 0.1667, 0.4616], ["N", 0.8333, 0.5, 0.4616], ["N", 0.0, 0.8333, 0.4616], ["N", 1.0, 0.3333, 0.4616], ["Ga", 0.1667, 0.6667, 0.421], ["Ga", 0.3333, 1.0, 0.421], ["Ga", 0.1667, 0.1667, 0.421], ["Ga", 0.3333, 0.5, 0.421], ["Ga", 0.5, 0.8333, 0.421], ["Ga", 0.5, 0.3333, 0.421], ["Ga", 0.6667, 0.6667, 0.421], ["Ga", 0.8333, 1.0, 0.421], ["Ga", 0.6667, 0.1667, 0.421], ["Ga", 0.8333, 0.5, 0.421], ["Ga", 0.0, 0.8333, 0.421], ["Ga", 1.0, 0.3333, 0.421], ["N", 0.0, 0.5, 0.4077], ["N", 0.1667, 0.8333, 0.4077], ["N", 0.0, 0.0, 0.4077], ["N", 0.1667, 0.3333, 0.4077], ["N", 0.3333, 0.6667, 0.4077], ["N", 0.3333, 0.1667, 0.4077], ["N", 0.5, 0.5, 0.4077], ["N", 0.6667, 0.8333, 0.4077], ["N", 0.5, 0.0, 0.4077], ["N", 0.6667, 0.3333, 0.4077], ["N", 0.8333, 0.6667, 0.4077], ["N", 0.8333, 0.1667, 0.4077], ["Ga", 0.0, 0.5, 0.367], ["Ga", 0.1667, 0.8333, 0.367], ["Ga", 0.0, 0.0, 0.367], ["Ga", 0.1667, 0.3333, 0.367], ["Ga", 0.3333, 0.6667, 0.367], ["Ga", 0.3333, 0.1667, 0.367], ["Ga", 0.5, 0.5, 0.367], ["Ga", 0.6667, 0.8333, 0.367], ["Ga", 0.5, 0.0, 0.367], ["Ga", 0.6667, 0.3333, 0.367], ["Ga", 0.8333, 0.6667, 0.367], ["Ga", 0.8333, 0.1667, 0.367], ["N", 0.1667, 0.6667, 0.3537], ["N", 0.3333, 1.0, 0.3537], ["N", 0.1667, 0.1667, 0.3537], ["N", 0.3333, 0.5, 0.3537], ["N", 0.5, 0.8333, 0.3537], ["N", 0.5, 0.3333, 0.3537], ["N", 0.6667, 0.6667, 0.3537], ["N", 0.8333, 1.0, 0.3537], ["N", 0.6667, 0.1667, 0.3537], ["N", 0.8333, 0.5, 0.3537], ["N", 0.0, 0.8333, 0.3537], ["N", 1.0, 0.3333, 0.3537], ["H", 0.3333, 1.0, 0.3325], ["H", 0.1667, 0.1667, 0.3325], ["H", 0.3333, 0.5, 0.3325], ["H", 0.5, 0.8333, 0.3325], ["H", 0.6667, 0.6667, 0.3325], ["H", 0.6667, 0.1667, 0.3325], ["H", 0.8333, 0.5, 0.3325], ["H", 0.0, 0.8333, 0.3325], ["H", 1.0, 0.3333, 0.3325], ["Ga", 0.0019, 0.5029, 0.0017], ["Ga", 0.1598, 0.8317, 0.9982], ["Ga", 0.0018, 0.0013, 0.0], ["Ga", 0.1638, 0.3348, 0.9969], ["Ga", 0.3295, 0.6711, 0.9984], ["Ga", 0.3348, 0.1861, 0.9995], ["Ga", 0.4881, 0.4881, 0.0003], ["Ga", 0.6601, 0.8265, 0.0001], ["Ga", 0.4986, 0.0011, 0.0003], ["Ga", 0.672, 0.3374, 0.008], ["Ga", 0.8299, 0.6667, 0.9992], ["Ga", 0.8322, 0.167, 0.0001], ["N", 0.1677, 0.6713, 0.0142], ["N", 0.3304, 0.0076, 0.0099], ["N", 0.1653, 0.1726, 0.0133], ["N", 0.3276, 0.5023, 0.0121], ["N", 0.4973, 0.8343, 0.0133], ["N", 0.505, 0.3335, 0.0158], ["N", 0.659, 0.6576, 0.0128], ["N", 0.83, 0.9985, 0.0118], ["N", 0.6683, 0.1676, 0.0139], ["N", 0.8352, 0.504, 0.0152], ["N", 0.9958, 0.8342, 0.0136], ["N", 0.9974, 0.3317, 0.0129], ["Ga", 0.1678, 0.6681, 0.0539], ["Ga", 0.3318, 0.0007, 0.0525], ["Ga", 0.1662, 0.168, 0.0537], ["Ga", 0.3314, 0.5005, 0.0531], ["Ga", 0.4989, 0.8322, 0.0536], ["Ga", 0.4992, 0.3334, 0.0557], ["Ga", 0.666, 0.6648, 0.0535], ["Ga", 0.8331, 0.9994, 0.0533], ["Ga", 0.6671, 0.1652, 0.0549], ["Ga", 0.8356, 0.5028, 0.0552], ["Ga", 0.9998, 0.8334, 0.0536], ["Ga", 0.0005, 0.3332, 0.0536], ["N", 0.0, 0.5, 0.0672], ["N", 0.1667, 0.8333, 0.0672], ["N", 0.0, 0.0, 0.0672], ["N", 0.1667, 0.3333, 0.0672], ["N", 0.3333, 0.6667, 0.0672], ["N", 0.3333, 0.1667, 0.0672], ["N", 0.5, 0.5, 0.0672], ["N", 0.6667, 0.8333, 0.0672], ["N", 0.5, 0.0, 0.0672], ["N", 0.6667, 0.3333, 0.0672], ["N", 0.8333, 0.6667, 0.0672], ["N", 0.8333, 0.1667, 0.0672], ["Ga", 0.0, 0.5, 0.1079], ["Ga", 0.1667, 0.8333, 0.1079], ["Ga", 0.0, 0.0, 0.1079], ["Ga", 0.1667, 0.3333, 0.1079], ["Ga", 0.3333, 0.6667, 0.1079], ["Ga", 0.3333, 0.1667, 0.1079], ["Ga", 0.5, 0.5, 0.1079], ["Ga", 0.6667, 0.8333, 0.1079], ["Ga", 0.5, 0.0, 0.1079], ["Ga", 0.6667, 0.3333, 0.1079], ["Ga", 0.8333, 0.6667, 0.1079], ["Ga", 0.8333, 0.1667, 0.1079], ["N", 0.1667, 0.6667, 0.1212], ["N", 0.3333, 1.0, 0.1212], ["N", 0.1667, 0.1667, 0.1212], ["N", 0.3333, 0.5, 0.1212], ["N", 0.5, 0.8333, 0.1212], ["N", 0.5, 0.3333, 0.1212], ["N", 0.6667, 0.6667, 0.1212], ["N", 0.8333, 1.0, 0.1212], ["N", 0.6667, 0.1667, 0.1212], ["N", 0.8333, 0.5, 0.1212], ["N", 0.0, 0.8333, 0.1212], ["N", 1.0, 0.3333, 0.1212], ["Ga", 0.1667, 0.6667, 0.1618], ["Ga", 0.3333, 1.0, 0.1618], ["Ga", 0.1667, 0.1667, 0.1618], ["Ga", 0.3333, 0.5, 0.1618], ["Ga", 0.5, 0.8333, 0.1618], ["Ga", 0.5, 0.3333, 0.1618], ["Ga", 0.6667, 0.6667, 0.1618], ["Ga", 0.8333, 1.0, 0.1618], ["Ga", 0.6667, 0.1667, 0.1618], ["Ga", 0.8333, 0.5, 0.1618], ["Ga", 0.0, 0.8333, 0.1618], ["Ga", 1.0, 0.3333, 0.1618], ["N", 0.0, 0.5, 0.1751], ["N", 0.1667, 0.8333, 0.1751], ["N", 0.0, 0.0, 0.1751], ["N", 0.1667, 0.3333, 0.1751], ["N", 0.3333, 0.6667, 0.1751], ["N", 0.3333, 0.1667, 0.1751], ["N", 0.5, 0.5, 0.1751], ["N", 0.6667, 0.8333, 0.1751], ["N", 0.5, 0.0, 0.1751], ["N", 0.6667, 0.3333, 0.1751], ["N", 0.8333, 0.6667, 0.1751], ["N", 0.8333, 0.1667, 0.1751], ["Ga", 0.0, 0.5, 0.2158], ["Ga", 0.1667, 0.8333, 0.2158], ["Ga", 0.0, 0.0, 0.2158], ["Ga", 0.1667, 0.3333, 0.2158], ["Ga", 0.3333, 0.6667, 0.2158], ["Ga", 0.3333, 0.1667, 0.2158], ["Ga", 0.5, 0.5, 0.2158], ["Ga", 0.6667, 0.8333, 0.2158], ["Ga", 0.5, 0.0, 0.2158], ["Ga", 0.6667, 0.3333, 0.2158], ["Ga", 0.8333, 0.6667, 0.2158], ["Ga", 0.8333, 0.1667, 0.2158], ["N", 0.1667, 0.6667, 0.2291], ["N", 0.3333, 1.0, 0.2291], ["N", 0.1667, 0.1667, 0.2291], ["N", 0.3333, 0.5, 0.2291], ["N", 0.5, 0.8333, 0.2291], ["N", 0.5, 0.3333, 0.2291], ["N", 0.6667, 0.6667, 0.2291], ["N", 0.8333, 1.0, 0.2291], ["N", 0.6667, 0.1667, 0.2291], ["N", 0.8333, 0.5, 0.2291], ["N", 0.0, 0.8333, 0.2291], ["N", 1.0, 0.3333, 0.2291], ["H", 0.3333, 1.0, 0.2503], ["H", 0.1667, 0.1667, 0.2503], ["H", 0.3333, 0.5, 0.2503], ["H", 0.5, 0.8333, 0.2503], ["H", 0.6667, 0.6667, 0.2503], ["H", 0.6667, 0.1667, 0.2503], ["H", 0.8333, 0.5, 0.2503], ["H", 0.0, 0.8333, 0.2503], ["H", 1.0, 0.3333, 0.2503], ["O", 0.7339, 0.5109, 0.6617], ["Si", 0.1585, 0.5489, 0.6842], ["O", 0.6457, 0.7811, 0.964], ["O", 0.5694, 0.0225, 0.67], ["O", 0.1127, 0.3266, 0.9589], ["O", 0.8997, 0.1151, 0.8291], ["Sc", 0.4041, 0.5304, 0.6485], ["O", 0.2339, 0.1797, 0.9239], ["O", 0.9938, 0.5159, 0.8722], ["O", 0.0397, 0.0283, 0.9635], ["Sc", 0.8602, 0.0743, 0.8665], ["Si", 0.0123, 0.1856, 0.8052], ["O", 0.3644, 0.8365, 0.9135], ["O", 0.7519, 0.7214, 0.723], ["O", 0.2563, 0.6074, 0.8226], ["Si", 0.7043, 0.0271, 0.6839], ["Si", 0.617, 0.3839, 0.6418], ["O", 0.4896, 0.0369, 0.6198], ["Sc", 0.3587, 0.3749, 0.932], ["O", 0.6508, 0.704, 0.7743], ["Si", 0.0369, 0.5161, 0.9041], ["O", 0.2654, 0.1208, 0.6193], ["O", 0.1437, 0.3337, 0.8169], ["O", 0.398, 0.6407, 0.6195], ["O", 0.196, 0.9349, 0.8729], ["O", 0.1588, 0.791, 0.6184], ["O", 0.2726, 0.4991, 0.6797], ["O", 0.8308, 0.0474, 0.6634], ["O", 0.9549, 0.3617, 0.7349], ["O", 0.663, 0.8802, 0.6993], ["Si", 0.8478, 0.5311, 0.7906], ["O", 0.7382, 0.1609, 0.8723], ["O", 0.2005, 0.3209, 0.6231], ["O", 0.0318, 0.1975, 0.7086], ["O", 0.7191, 0.8828, 0.6197], ["O", 0.1534, 0.9195, 0.8075], ["O", 0.9764, 0.135, 0.9206], ["Si", 0.2175, 0.083, 0.7978], ["O", 0.7345, 0.7573, 0.9143], ["Si", 0.3328, 0.6938, 0.928], ["Si", 0.5692, 0.4341, 0.8899], ["O", 0.013, 0.7483, 0.664], ["O", 0.782, 0.5121, 0.8214], ["O", 0.5381, 0.6151, 0.6854], ["Sc", 0.3612, 0.9105, 0.8769], ["O", 0.8438, 0.646, 0.9623], ["Si", 0.134, 0.8014, 0.7859], ["O", 0.784, 0.5735, 0.7649], ["O", 0.4992, 0.7871, 0.7988], ["O", 0.7802, 0.1646, 0.7033], ["Si", 0.8494, 0.6771, 0.6538], ["Si", 0.0493, 0.9217, 0.8813], ["O", 0.1843, 0.6595, 0.66], ["Si", 0.6367, 0.203, 0.8868], ["Si", 0.976, 0.2599, 0.9391], ["Si", 0.9676, 0.3627, 0.7676], ["O", 0.5545, 0.4461, 0.9227], ["O", 0.3538, 0.9649, 0.7282], ["Si", 0.2266, 0.4817, 0.8012], ["O", 0.4694, 0.6711, 0.9218], ["Sc", 0.3967, 0.5087, 0.7168], ["O", 0.3156, 0.1754, 0.8231], ["O", 0.5184, 0.4481, 0.6271], ["Si", 0.1684, 0.7938, 0.6513], ["Si", 0.7542, 0.7505, 0.8813], ["O", 0.3777, 0.5187, 0.7887], ["Si", 0.6818, 0.6192, 0.7498], ["Si", 0.4668, 0.0602, 0.6517], ["Si", 0.6894, 0.7482, 0.6944], ["Si", 0.3605, 0.7693, 0.8135], ["Si", 0.8395, 0.0313, 0.6308], ["O", 0.3781, 0.3465, 0.9724], ["O", 0.0275, 0.9239, 0.9144], ["O", 0.911, 0.7697, 0.8722], ["O", 0.412, 0.3502, 0.8786], ["O", 0.3143, 0.674, 0.9611], ["O", 0.2009, 0.5666, 0.9112], ["O", 0.9568, 0.3564, 0.9167], ["O", 0.5453, 0.0217, 0.9641], ["O", 0.7974, 0.7733, 0.6697], ["O", 0.1932, 0.6281, 0.7139], ["Sc", 0.8439, 0.5467, 0.8587], ["O", 0.516, 0.2295, 0.6567], ["O", 0.5336, 0.4954, 0.7404], ["O", 0.0063, 0.4045, 0.6835], ["O", 0.6762, 0.3707, 0.8821], ["O", 0.8454, 0.1664, 0.6174], ["O", 0.1598, 0.1513, 0.6673], ["O", 0.9423, 0.2146, 0.7786], ["O", 0.6661, 0.9515, 0.9241], ["O", 0.6452, 0.1829, 0.9205], ["O", 0.3042, 0.9437, 0.6613], ["O", 0.9876, 0.6186, 0.9187], ["Si", 0.1646, 0.1773, 0.701], ["O", 0.288, 0.1001, 0.7674], ["Si", 0.1634, 0.1646, 0.6343], ["O", 0.704, 0.3609, 0.618], ["Si", 0.6608, 0.0763, 0.9408], ["O", 0.8554, 0.3939, 0.7824], ["O", 0.0628, 0.0632, 0.8683], ["O", 0.2802, 0.7945, 0.7863], ["O", 0.9819, 0.5067, 0.9648], ["O", 0.0797, 0.0956, 0.7942], ["Si", 0.0738, 0.0664, 0.9316], ["Sc", 0.2955, 0.1594, 0.8622], ["Sc", 0.3048, 0.7744, 0.7392], ["O", 0.7376, 0.8678, 0.8664], ["O", 0.1554, 0.0425, 0.7177], ["O", 0.9993, 0.047, 0.622], ["O", 0.0085, 0.6555, 0.7952], ["O", 0.8227, 0.1737, 0.9578], ["O", 0.4727, 0.1206, 0.8773], ["O", 0.3054, 0.3109, 0.7103], ["Si", 0.6292, 0.7905, 0.9315], ["O", 0.4292, 0.6873, 0.7465], ["O", 0.1266, 0.8386, 0.7535], ["Si", 0.238, 0.9995, 0.7396], ["O", 0.1216, 0.7885, 0.9618], ["Si", 0.4933, 0.6736, 0.7762], ["Si", 0.9441, 0.279, 0.7065], ["Si", 0.9835, 0.6451, 0.952], ["O", 0.845, 0.6905, 0.6209], ["O", 0.1282, 0.4814, 0.7758], ["O", 0.6653, 0.5834, 0.873], ["O", 0.3871, 0.8662, 0.8396]]}, "definitions": "The barrier for holes is the channel's valence edge less the insulator's, and that for electrons is the insulator's conduction edge less the channel's. By our own rule, the glass's valence edge passes over one filled level for every 20 anions, which in oxides usually puts it 0.2 to 0.7 eV under the highest, and with nitrogen can put it further. Its conduction edge passes over up to as many empty levels that are spread over fewer than ten atoms.", "run_times": ["r²SCAN and HSE06 on the channel's crystal (4 atoms): 11 s on 16 vCPUs (Intel Xeon).", "melt, quench and vibrations of the glass with PET-MAD, 6 runs (116 atoms): 1,742 to 3,213 s each on 4 vCPUs (AMD EPYC, Intel Xeon).", "r²SCAN relaxation of the glass in the DFT code, 6 runs (116 atoms): 104 to 599 s each on 16 vCPUs (AMD EPYC, Intel Xeon).", "levels of the glass in the DFT code, once with HSE06 and twice with dielectric-dependent PBE0, 6 runs (116 atoms): 260 to 508 s each on 16 vCPUs (AMD EPYC, Intel Xeon).", "melt and quench of the insulator on the channel with PET-MAD, 10 runs (293 atoms): 1,412 to 2,044 s each on 16 vCPUs (AMD EPYC).", "r²SCAN relaxation of the stack in the DFT code, 10 runs (383 atoms): 265 to 794 s each on 16 vCPUs (AMD EPYC, Intel Xeon)."]}